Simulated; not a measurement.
{"formula": "CsMnF4·2H2O", "space_group": "C2/c", "property": "dielectric response", "method": {"name": "r²SCAN+U (U = 1.7 eV on Mn) finite displacements for the vibrations and the Born charges, by forces and Berry phases, and HSE06 perturbation theory for the electronic permittivity, at 0 K, in its magnetic order", "program": "dft", "known_error": "In our tests of this method on magnetic insulators in which HSE06 gave a value, most of them with a U, the electronic permittivity was typically 5% from the measured one (12 crystals, whose mean errors reached 10%), and the static one typically 7% (15, many measured at room temperature, whose mean errors reached 21%), but no tested crystal was molecular or hydrogen-bonded."}, "notes": ["Perturbation theory here doesn't take r²SCAN with spin, so the electronic permittivity is HSE06's, on the same structure.", "Harmonic stretches of bonds to H lie several per cent above the real ones.", "Any group that turns in the real crystal, and would add to the static permittivity, is held here in one orientation.", "The indices and the reflectance, at normal incidence, hold well below the gap and above the vibrations, and the polarisability is by Clausius and Mossotti's relation. A single permittivity is a mean over directions, and the single index and the reflectance follow from the mean electronic permittivity. The principal indices are listed lowest first, and the birefringence is their spread.", "Tensors have x along a and y in the plane of a and b, and a Born tensor is that of the atom at its site's listed position, with a row for each direction of the field. An element's sites are numbered in the structure's order.", "The listed frequencies are harmonic, at Γ and transverse, with each degenerate set given once. Stability away from Γ wasn't calculated.", "The remaining notes are on the crystal's structure and ground state.", "A measured crystal that otherwise matches it is reported with a distortion to a lower symmetry, which the calculated one lacks.", "In our tests on five chlorides and bromides, the gap in r²SCAN with a U was up to 1.5 eV too narrow. We have tested no fluoride, whose gap may be several eV too narrow.", "r²SCAN+U can choose the wrong magnetic order, or give one to a crystal that really has none."], "caution": "The crystal's structure or ground state is in some doubt; see the notes after the results.", "values": {"static_permittivity": 5.01, "electronic_permittivity": 2.16, "ionic_permittivity": 2.86, "refractive_index": 1.47, "principal_refractive_indices": [1.441, 1.471, 1.493], "birefringence": 0.052, "reflectance_below_the_gap": 0.036, "electronic_polarisability_Å3_per_formula_unit": 10.3, "static_permittivity_tensor": [[5.11, 0, 0.21], [0, 4.78, 0], [0.21, 0, 5.15]], "electronic_permittivity_tensor": [[2.23, 0, 0.02], [0, 2.16, 0], [0.02, 0, 2.08]], "born_charges_e": [{"site": "Cs", "mean": 1.32, "tensor": [[1.3, 0, 0.07], [0, 1.43, 0], [0.07, 0, 1.22]]}, {"site": "Mn", "mean": 2.94, "tensor": [[3.1, -0.09, 0.08], [-0.06, 3.08, 0.01], [0.19, 0.24, 2.65]]}, {"site": "O", "mean": -1.1, "tensor": [[-1.14, -0.17, -0.1], [-0.18, -0.96, 0.19], [0, 0.12, -1.2]]}, {"site": "H1", "mean": 0.59, "tensor": [[0.74, 0.28, 0.4], [0.17, 0.47, 0.19], [0.32, 0.24, 0.55]]}, {"site": "H2", "mean": 0.62, "tensor": [[0.88, 0.25, -0.33], [0.36, 0.5, -0.22], [-0.37, -0.18, 0.47]]}, {"site": "F1", "mean": -1.11, "tensor": [[-1.71, -0.14, -0.2], [-0.13, -0.74, 0.06], [-0.23, 0.03, -0.86]]}, {"site": "F2", "mean": -1.13, "tensor": [[-0.97, -0.41, 0.15], [-0.39, -1.52, 0.31], [0.15, 0.35, -0.89]]}], "infrared_active_frequencies_cm-1": [54, 69, 82, 83, 104, 122, 146, 154, 162, 167, 243, 244, 248, 258, 263, 264, 278, 296, 362, 386, 546, 551, 557, 558, 639, 692, 710, 715, 788, 792, 1652, 1671, 3406, 3410, 3449, 3454], "permittivity_that_each_adds": [0.38, 0.42, 0.4, 0.13, 0.0, 0.04, 0.01, 0.03, 0.09, 0.01, 0.39, 0.0, 0.01, 0.04, 0.02, 0.07, 0.18, 0.03, 0.01, 0.04, 0.16, 0.06, 0.02, 0.04, 0.07, 0.12, 0.0, 0.01, 0.0, 0.01, 0.01, 0.0, 0.02, 0.0, 0.03, 0.01], "other_optical_frequencies_cm-1": [43, 58, 60, 82, 88, 100, 104, 121, 170, 188, 198, 251, 263, 264, 279, 329, 337, 365, 366, 528, 528, 645, 701, 726, 745, 773, 774, 1659, 1674, 3403, 3432, 3446, 3463], "highest_polar_longitudinal_frequency_cm-1": 3512}, "structure": {"cell": {"a": 11.971, "b": 6.576, "c": 9.31, "beta": 122.56}, "sites": [["Cs", "4e", 0, 0.2205, 0.25], ["Mn", "4c", 0.25, 0.25, 0], ["O", "8f", 0.1269, 0.3563, 0.7311], ["H", "8f", 0.0465, 0.2831, 0.6474], ["H", "8f", 0.1698, 0.405, 0.6728], ["F", "8f", 0.0968, 0.1675, 0.9885], ["F", "8f", 0.2326, 0.4899, 0.5644]], "relaxed_in": "r²SCAN+U (U = 1.7 eV on Mn)", "starting_structure": "a measured one from the Crystallography Open Database"}, "ground_state": {"method": "r²SCAN+U", "program": "dft", "energy_above_hull_meV_per_atom": 0, "magnetic_order": "ferromagnetic", "kind_of_order_is_decided_in_this_method": false}, "notes_on_the_results": {"notes": ["Of the 2.86 that the ions add to the mean permittivity, 0.42 comes from the vibration at 69 cm⁻¹ (kinetic energy 39% Cs, 29% F, 21% Mn and 11% O), 0.40 from that at 82 cm⁻¹ (48% Cs, 25% F and 18% Mn) and 0.39 from that at 243 cm⁻¹ (52% F and 41% Mn). The lowest vibration that adds 0.1 or more is at 54 cm⁻¹ (38% Cs, 30% F, 21% Mn and 11% O), and adds 0.38. The polar vibrations' mean frequency, weighted by what each adds and taken over inverse squares, is 95 cm⁻¹.", "The lowest optical vibration's kinetic energy is 80% Cs and 14% F, and the highest one's 95% H.", "The structure's symmetry forbids piezoelectricity.", "For comparison, the crystal was relaxed again and calculated wholly in PBEsol, with a U of 3.9 eV on Mn. Its volume there is 0.5% smaller. Its gap on the k-mesh is then 2.08 eV. That gives a mean electronic permittivity of 2.34 and a static one of 5.62, with the lowest vibration at 36 cm⁻¹. That relaxation, and any run in PBEsol with phonons or Berry phases, count in this record's times, but not in its values.", "The remaining notes are on the crystal's structure and ground state.", "The crystal's relaxation began in space group C2 with 24 atoms in the primitive cell, and ended within 0.03 Å of the higher symmetry of space group C2/c.", "The magnetic order is undecided, since the lowest states are too close to rank with confidence.", "The gap depends on the order: in r²SCAN+U and on the same k-points, another state, with opposed spins and no net moment, has a gap that is 0.08 eV wider."]}, "run_times": {"this_property": ["r²SCAN+U finite-difference Γ-point phonons with their ground state (24 atoms, 48 k-points, spin-polarised): 5.6 min on 16 vCPUs (AMD EPYC).", "r²SCAN+U single point with Berry-phase polarisation, 37 runs (24 atoms, 5×5×5 k-mesh, spin-polarised): 16 to 49 s each on 16 vCPUs (AMD EPYC), summing to 19 min.", "HSE06 single point (24 atoms, 18 k-points, spin-polarised): 2.5 min on 16 vCPUs (AMD EPYC).", "HSE06 DFPT permittivity and Born charges with their ground state (24 atoms, 18 k-points, further k-points of its own for the field's response, spin-polarised): 2.9 min on 32 vCPUs (AMD EPYC).", "PBEsol+U single point, 4 runs (24 atoms, spin-polarised): from 10 s (18 k-points, light settings) to 18 s (36 k-points) on 4 vCPUs (AMD EPYC), summing to 56 s.", "PBEsol+U single point (24 atoms, 144 k-points, spin-polarised): 14 s on 16 vCPUs (AMD EPYC).", "PBEsol+U search for the lowest filling of the orbitals, 2 runs (24 atoms, 12 k-points, spin-polarised, light settings): 11 to 20 s each on 4 vCPUs (AMD EPYC).", "PBEsol+U relaxation (24 atoms, 36 k-points, spin-polarised, 6 steps): 15 s on 16 vCPUs (AMD EPYC).", "PBEsol+U single point with band energies, 2 runs (24 atoms, 144 k-points, spin-polarised): 18 s (bands at 28 k-points) and 25 s (bands at 78 k-points) on 16 vCPUs (AMD EPYC).", "PBEsol+U DFPT Γ-point phonons, permittivity and Born charges with their ground state (24 atoms, 48 k-points, further k-points of its own for the field's response, spin-polarised): 85 s on 16 vCPUs (AMD EPYC).", "Together these used 9.6 vCPU-hours."]}}